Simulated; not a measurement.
{"formula": "Zr6IrCu5", "space_group": "Cmmm", "property": "Mössbauer parameters", "of": {"nucleus": "193Ir"}, "method": {"name": "r²SCAN", "program": "dft", "known_error": "These runs use the DFT code's usual PAW data, as the ground state did."}, "notes": ["The hyperfine field rests on the calculated magnetic order, leaves out its orbital and dipolar parts, which can be as large, and isn't given as a value. It has hardly been tested at this nucleus, and may be several times off.", "Spin–orbit coupling is left out, which can move the gradients at and beside Ir. In our tests it moved some heavy elements' by next to nothing, and Bi's in Bi₂Se₃ by over half.", "The gradients are those of the magnetic state, whose order, uneven filling of the orbitals or slight distortion can give a site a gradient or an asymmetry that the structure's symmetry forbids."], "caution": "The crystal's structure or ground state is in some doubt; see the notes after the results.", "values": {"sites": {"Ir": {"isomer_shift_mm_per_s": 2.39, "quadrupole_splitting_mm_per_s": 0.3, "Vzz_1e21_V_per_m2": 1.94, "asymmetry": 0.0, "Vzz_axis": "along b", "contact_hyperfine_field_T": null}}}, "structure": {"cell": {"a": 4.594, "b": 13.779, "c": 6.591}, "sites": [["Zr", "4k", 0, 0, 0.249], ["Zr", "8n", 0, 0.334, 0.2511], ["Ir", "2b", 0.5, 0, 0], ["Cu", "2c", 0.5, 0, 0.5], ["Cu", "4i", 0, 0.1727, 0], ["Cu", "4j", 0, 0.1637, 0.5]], "relaxed_in": "r²SCAN", "starting_structure": "a calculated one from the Alexandria database"}, "ground_state": {"method": "r²SCAN", "program": "dft", "energy_above_hull_meV_per_atom": 54, "magnetic_order": "ferrimagnetic", "kind_of_order_is_decided_in_this_method": false}, "notes_on_the_results": {"notes": ["The parameters are for atoms at rest. Velocities are for the γ ray of 73 keV. The splitting has the sign of eQVzz, for the ground level's tabulated quadrupole moment Q of +751 mb (Stone, IAEA, INDC(NDS)-0833, 2021).", "At Ir, a coarser mesh of k-points changes the quadrupole splitting by 0.04 mm/s.", "At Ir the calculation gives a contact hyperfine field of −16.8 T, counted as positive along the crystal's net spin moment.", "By Löwdin's projections in the DFT code, Ir's d orbitals hold 7.97 electrons, and dxy + dx²−y² − (dxz + dyz)/2 − dz² is 0.00, with z along the axis of Vzz. These counts move charge from anions to cations, so they compare only between sites with like neighbours, and to about 0.03 electron. A positive imbalance makes Vzz more positive, but uneven p orbitals, which aren't counted, often outweigh it.", "The isomer shift is against Ir metal, from the density at the nucleus by a straight line that is fitted to the measured shifts of 7 sites. So few sites make the known error itself unsure, and five of them are complex ions, which we calculated in salts of our own choice.", "The remaining notes are on the crystal's structure and ground state.", "The magnetic order is undecided, since the lowest states are too close to rank with confidence. DFT often gives a metal weak moments that the real one lacks, so this one's may not be real."]}, "run_times": {"this_property": ["r²SCAN single point with electric field gradients (12 atoms, 900 k-points, spin-polarised): 2.5 min on 16 vCPUs (Intel Xeon).", "r²SCAN single point with electric field gradients on a coarser k-mesh as a check (12 atoms, 432 k-points, spin-polarised): 2.9 min on 4 vCPUs (Intel Xeon).", "r²SCAN single point (12 atoms, 432 k-points, spin-polarised): 61 s on 16 vCPUs (AMD EPYC).", "Together these used 68 vCPU-minutes."]}}